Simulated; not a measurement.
{"formula": "K2Ho2PaS6", "space_group": "C2/m", "property": "relaxed structure and formation energy", "method": {"name": "r²SCAN+rVV10", "program": "our DFT code", "known_error": "On compounds of Pa to Cm in our tests, with or without rVV10, it missed over 50 measured formation enthalpies by 0.07 to 0.08 eV per atom and 147 volumes by 2.2% on average. Its competing phases and elements may have used any of our builds. Put on one zero, their energies agreed within 0.13 meV per atom in nine of ten, but about one magnetic run in fifty ended in another state."}, "notes": ["A learned potential took the relaxation's first steps, and DFT finished it. No distortion of lower symmetry was looked for, except any that an order of spins or orbitals brings, so the crystal may be unstable against one.", "The values with spin–orbit coupling rest on a further run, with no atom moved and the spins started along c. All the others leave it out. With Pa to Cm we haven't tested the coupling's effect on the formation energy against measurement, and it can differ much between functionals and between programs.", "The hull is built from a list of measured and predicted phases of these elements, in the same method. Most of those were relaxed by a learned potential and then loosely by DFT, which in a few left the potential's cell as it was.", "A label such as S1 counts that element's sites, in the structure's order.", "Our list of phases has no other structure of this formula, so none was compared.", "Few compounds of Pa have been made, so a missing competing phase is likelier than usual.", "Ho is calculated as trivalent, with its 4f electrons held in the core, so their moment and levels are left out. Its PAW file is pslibrary's, regenerated with an added f projector that was set by agreement with VASP.", "Holding 4f in the core leaves false steps in formation energy from one lanthanide to the next. The energy above the hull mostly cancels these steps. A frozen 4f shell overstates the lanthanides' contraction. In our r²SCAN tests against measured cells, insulators' volumes were typically 2% too large with Pr or Nd and 1 to 2% too small with Dy to Tm, against 0.5% too large with Y, La or Lu.", "A partly filled 5f shell has several states in r²SCAN, and a calculation can end in one that is up to 0.1 eV per atom above the lowest, with another gap and another ranking of the magnetic orders.", "The moments on protactinium are the spins alone, without the orbital moment, which opposes the spin and is usually as large or larger. The real moments on protactinium, and their order, may be quite different, or they may vanish.", "Protactinium has no stable isotope, so this crystal is radioactive.", "In our tests on compounds of Th, Pa and U, spin–orbit coupling's change in the formation energy was up to 0.08 eV per atom more positive in VASP than in our DFT code.", "Its values with spin–orbit coupling are our DFT code's without it, plus the changes that VASP finds in r²SCAN, since our DFT code can't add it with our PAW files that hold 4f electrons in the core.", "r²SCAN+rVV10 can choose the wrong magnetic order, or give one to a crystal that really has none."], "caution": "Some of these results are doubtful; see the notes after them.", "structure": {"cell": {"a": 6.918, "b": 11.991, "c": 7.735, "beta": 107.44}, "sites": [["K", "4g", 0, 0.1678, 0], ["Ho", "4h", 0, 0.3339, 0.5], ["Pa", "2c", 0, 0, 0.5], ["S", "4i", 0.2657, 0, 0.3005], ["S", "8j", 0.2324, 0.1677, 0.699]], "relaxed_in": "r²SCAN+rVV10", "before_relaxation": {"source": "a calculated one from the Alexandria database", "space_group": "C2/m", "cell": {"a": 6.959, "b": 12.035, "c": 7.891, "beta": 107.27}, "sites": [["K", "4g", 0, 0.1682, 0], ["Ho", "4h", 0, 0.3338, 0.5], ["Pa", "2c", 0, 0, 0.5], ["S", "4i", 0.2635, 0, 0.3046], ["S", "8j", 0.2301, 0.1666, 0.6955]]}}, "values": {"formation_energy_eV_per_atom": -2.108, "energy_above_hull_meV_per_atom": 25, "band_gap_eV": 0.65, "gap_is_direct": false, "least_direct_gap_eV": 0.69, "density_g_per_cm3": 4.51, "volume_Å3_per_atom": 27.83, "magnetic_order_without_4f_moments": "ferromagnetic", "kind_of_order_is_decided_in_this_method": false, "net_moment_without_4f_moments_μB_per_formula_unit": 1.0, "formation_energy_with_spin_orbit_eV_per_atom": -2.093, "band_gap_with_spin_orbit_eV": 0.57, "dimensions_of_bonding": 3, "is_polar": false, "nearest_neighbours_Å": {"Ho–S": 2.73, "Pa–S": 2.73, "K–S": 3.19}, "neighbours": {"K": "6 S (2 at 3.19 and 4 at 3.20 Å) [KS₆ octahedron, angles 77 to 104°]", "Ho": "6 S (4 at 2.73 and 2 at 2.74 Å) [HoS₆ octahedron, angles 86 to 94°]", "Pa": "6 S (2 at 2.73 and 4 at 2.74 Å) [PaS₆ octahedron, angles 86 to 94°]", "S1": "1 Pa at 2.73 Å, 2 Ho at 2.73 Å and 2 K at 3.20 Å", "S2": "2 Ho at 2.73 and 2.74 Å, 1 Pa at 2.74 Å and 2 K at 3.19 and 3.20 Å"}, "shortest_distances_of_other_pairs_Å": {"K–K": 3.98, "Ho–Ho": 3.98, "Ho–Pa": 3.99}, "lowest_mixture_of_other_formulas": [{"formula": "KHoS2", "space_group": "R-3m", "share_of_atoms": 0.727, "formation_energy_eV_per_atom": -2.208, "structure_is_from": "the Materials Project"}, {"formula": "PaS2", "space_group": "P-62m", "share_of_atoms": 0.273, "formation_energy_eV_per_atom": -1.935, "structure_is_by_analogy": true}], "energy_above_that_mixture_meV_per_atom": 25}, "notes_on_the_results": {"notes": ["Through its 6 S, Ho shares edges with 3 Ho and 3 Pa. Through its 6 S, Pa shares edges with 6 Ho. That count leaves out K.", "The formation energy is relative to bcc K, hcp Ho (taken without spin, though weak 5d moments would lower that metal by about 20 meV per atom in r²SCAN with 4f frozen), tetragonal Pa and orthorhombic S₈.", "The magnetic order is undecided, since the lowest states are too close to rank with confidence.", "The band gap is indirect, from Γ to the zone-boundary point k = (0.5, 0.5, −0.5). Both edges of the gap belong to the majority spin. The least direct gap within one spin lies at the zone-boundary point k = (0, 1, 0). r²SCAN puts the filled 5f levels of protactinium too high and the empty ones too low, so the real gap may be much wider than r²SCAN's. Here k is in the reciprocal axes of the conventional cell.", "In VASP's r²SCAN, the gap with spin–orbit coupling is 0.66 eV, against 0.75 eV without it."]}, "run_times": {"relaxation_and_ground_state": ["The learned potential PET-OMat, first guess at the structure, which DFT may not use (11 atoms): 7 s on 4 vCPUs (Intel Xeon).", "Our DFT code, r²SCAN+rVV10 single point, 4 runs (11 atoms): from 8 s (45 k-points, light settings) to 25 s (32 k-points, spin-polarised) on 4 vCPUs (Intel Xeon), summing to 63 s.", "Our DFT code, r²SCAN+rVV10 single point, 13 runs (spin-polarised): from 7 s (11 atoms, 60 k-points, light settings) to 2.0 min (44 atoms, 48 k-points) on 16 vCPUs (Intel Xeon), summing to 6.2 min.", "Our DFT code, r²SCAN+rVV10 relaxation (11 atoms, 63 k-points, spin-polarised, 5 steps): 18 s on 16 vCPUs (Intel Xeon).", "Our DFT code, r²SCAN+rVV10 single point with band energies, 2 runs (11 atoms, 192 k-points, spin-polarised): 14 s (bands at 17 k-points) and 41 s (bands at 129 k-points) on 16 vCPUs."]}}